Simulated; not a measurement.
{"formula": "BaCuScSe3", "space_group": "Cmcm", "property": "Bader charges", "method": {"name": "r²SCAN, with Bader's analysis of the density", "program": "our DFT code", "known_error": "In our tests on over 100 crystals, our DFT code's and VASP's mean charges of an element differed by 0.01 e in the median, and by about 0.3 e at most, in perchlorates, where our DFT code's match a calculation with all the electrons."}, "notes": ["A Bader charge is not an oxidation state: in a salt it's usually smaller, and in an alloy it also counts how the atoms share the space.", "Our own script averages the atoms' charges, and gives any maximum of the density on a bond between two like atoms of a non-metal or metalloid to those atoms.", "The remaining notes are on the crystal's structure and ground state.", "r²SCAN puts Cu's and Ag's filled d levels too high, so such a compound's gap is typically 0.6 to 1.1 eV too narrow, and can close."], "structure": {"cell": {"a": 4.061, "b": 13.928, "c": 10.247}, "sites": [["Ba", "4c", 0, 0.2525, 0.25], ["Cu", "4c", 0, 0.5329, 0.25], ["Sc", "4a", 0, 0, 0], ["Se", "4c", 0, 0.9345, 0.25], ["Se", "8f", 0, 0.3709, 0.5532]], "relaxed_in": "r²SCAN", "starting_structure": "a calculated one from the Open Quantum Materials Database"}, "values": {"mean_charges_e": {"Ba": 1.45, "Cu": 0.33, "Sc": 1.81, "Se": -1.19}, "mean_basin_volumes_Å3": {"Ba": 26.3, "Cu": 13.8, "Sc": 10.9, "Se": 31.3}}, "ground_state": {"method": "r²SCAN", "program": "our DFT code", "energy_above_hull_meV_per_atom": 0, "magnetic_order": "none"}, "notes_on_the_results": {"notes": ["The remaining notes are on the crystal's structure and ground state.", "The crystal's relaxation began in space group Pnma with 24 atoms in the primitive cell, and ended within 0.03 Å of the higher symmetry of space group Cmcm."]}, "run_times": {"this_property": ["Our DFT code, r²SCAN single point with Bader charges (12 atoms, 144 k-points): 33 s on 4 vCPUs (Intel Xeon)."]}}